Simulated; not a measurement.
{"formula": "Cu6InO8", "space_group": "Fm-3m", "property": "Bader charges", "method": {"name": "r²SCAN, with Bader's analysis of the density", "program": "our DFT code", "known_error": "In our tests on over 100 crystals, our DFT code's and VASP's mean charges of an element differed by 0.01 e in the median, and by about 0.3 e at most, in perchlorates, where our DFT code's match a calculation with all the electrons."}, "notes": ["A Bader charge is not an oxidation state: in a salt it's usually smaller, and in an alloy it also counts how the atoms share the space.", "Our own script averages the atoms' charges, and gives any maximum of the density on a bond between two like atoms of a non-metal or metalloid to those atoms.", "Electrons between the atoms, as in an electride, count as an atom's unless the density has a maximum there.", "The remaining notes are on the crystal's structure and ground state.", "Without a U, r²SCAN can turn an insulating oxide or halide with moments into a metal.", "r²SCAN can give a metal moments that are too large, or that the real one lacks, and can choose the wrong order."], "caution": "The crystal's structure or ground state is in some doubt; see the notes after the results.", "structure": {"cell": {"a": 9.143}, "sites": [["Cu", "24d", 0, 0.25, 0.25], ["In", "4a", 0, 0, 0], ["O", "32f", 0.1425, 0.1425, 0.1425]], "relaxed_in": "r²SCAN", "starting_structure": "a calculated one from the Materials Project"}, "values": {"mean_charges_e": {"Cu": 1.13, "In": 2.0, "O": -1.09}, "mean_basin_volumes_Å3": {"Cu": 14.0, "In": 10.9, "O": 11.5}}, "ground_state": {"method": "r²SCAN", "program": "our DFT code", "energy_above_hull_meV_per_atom": 15, "magnetic_order": "ferrimagnetic"}, "notes_on_the_results": {"notes": ["The basins leave out 2% of the cell, where the density is under 0.001 electrons per bohr³.", "The remaining notes are on the crystal's structure and ground state.", "In its magnetic order, a distortion strains the crystal by up to 0.2% and shifts atoms by up to 0.03 Å, which is averaged out in the structure that is given."]}, "run_times": {"this_property": ["Our DFT code, r²SCAN single point with Bader charges (15 atoms, 8×8×8 k-mesh, spin-polarised): 80 s on 16 vCPUs (AMD EPYC)."]}}